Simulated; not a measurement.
{"formula": "Ac2H2TeS", "space_group": "P-3m1", "property": "relaxed structure and formation energy", "method": {"name": "r²SCAN", "program": "dft", "known_error": "On compounds other than oxides and halides in our tests, it missed measured formation enthalpies by 0.06 eV per atom and volumes by 1.6% on average."}, "notes": ["A learned potential took the relaxation's first steps, and DFT finished it. No distortion of lower symmetry was looked for, except any that an order of spins or orbitals brings, so the crystal may be unstable against one.", "The values with spin–orbit coupling rest on a further run, with no atom moved. All the others leave it out.", "The hull is built from a list of measured and predicted phases of these elements, in the same method. Most of those were relaxed by a learned potential and then loosely by DFT, which in a few left the potential's cell as it was.", "The formation energy leaves out zero-point energy, which matters with so much hydrogen.", "Our list of phases has no other structure of this formula, so none was compared.", "Actinium has no stable isotope, so this crystal is radioactive.", "The gap in r²SCAN is typically 20 to 30% too narrow, by our tests.", "With spin–orbit coupling a gap in r²SCAN is usually too narrow, so it needn't be nearer the real one than the gap without."], "structure": {"cell": {"a": 4.331, "c": 8.443}, "sites": [["Ac", "2d", "1/3", "2/3", 0.2737], ["H", "2d", "1/3", "2/3", 0.726], ["Te", "1a", 0, 0, 0], ["S", "1b", 0, 0, 0.5]], "relaxed_in": "r²SCAN", "before_relaxation": {"source": "a calculated one from the Alexandria database", "space_group": "P-3m1", "cell": {"a": 4.32, "c": 8.418}, "sites": [["Ac", "2d", "1/3", "2/3", 0.2741], ["H", "2d", "1/3", "2/3", 0.7267], ["Te", "1a", 0, 0, 0], ["S", "1b", 0, 0, 0.5]]}}, "values": {"formation_energy_eV_per_atom": -1.661, "energy_above_hull_meV_per_atom": 7, "cohesive_energy_eV_per_atom": 4.48, "band_gap_eV": 2.49, "gap_is_direct": true, "least_direct_gap_eV": 2.49, "density_g_per_cm3": 7.45, "volume_Å3_per_atom": 22.86, "magnetic_order": "none", "formation_energy_with_spin_orbit_eV_per_atom": -1.654, "band_gap_with_spin_orbit_eV": 2.27, "least_direct_gap_with_spin_orbit_eV": 2.27, "dimensions_of_bonding": 3, "is_polar": false, "nearest_neighbours_Å": {"Ac–H": 2.5, "Ac–S": 3.15, "Ac–Te": 3.4}, "neighbours": {"Ac": "3 H at 2.50 Å, 3 S at 3.15 Å and 3 Te at 3.40 Å", "H": "3 Ac at 2.50 Å", "Te": "6 Ac at 3.40 Å", "S": "6 Ac at 3.15 Å"}, "lowest_mixture_of_other_formulas": [{"formula": "AcHS", "space_group": "P6_3/mmc", "share_of_atoms": 0.5, "formation_energy_eV_per_atom": -1.843, "structure_is_from": "Alexandria"}, {"formula": "AcHTe", "space_group": "P-6m2", "share_of_atoms": 0.5, "formation_energy_eV_per_atom": -1.492, "structure_is_from": "Alexandria"}], "energy_above_that_mixture_meV_per_atom": 7}, "notes_on_the_results": {"notes": ["Through its 3 H, 3 Te and 3 S, Ac shares faces with 6 Ac, edges with 6 Ac, and corners with 6 Ac.", "The formation energy is relative to fcc Ac, H₂ molecules, trigonal Te and orthorhombic S₈.", "The relaxed crystal is itself among the listed phases, one from Alexandria.", "No moments survive from a start with parallel spins.", "The band gap is direct, at Γ."]}, "run_times": {"relaxation_and_ground_state": ["The learned potential PET-MAD, first guess at the structure, which DFT may not use (6 atoms): 12 s on 4 vCPUs (AMD EPYC).", "r²SCAN single point, 3 runs (6 atoms): from 5 s (75 k-points) to 15 s (81 k-points, spin-polarised) on 4 vCPUs (Intel Xeon), summing to 32 s.", "r²SCAN relaxation (6 atoms, 81 k-points, 6 steps): 23 s on 4 vCPUs (Intel Xeon).", "r²SCAN single point with band energies, 2 runs (6 atoms, 81 k-points): 6 s (bands at 3 k-points) and 15 s (bands at 68 k-points) on 4 vCPUs (Intel Xeon).", "r²SCAN+SOC single point with band energies (6 atoms, 75 k-points, bands at 10 k-points): 29 s on 4 vCPUs (Intel Xeon).", "r²SCAN+SOC single point with band energies (6 atoms, 75 k-points, with a search for the band edges over many further k-points): 42 s on 16 vCPUs (Intel Xeon).", "Together these used 19 vCPU-minutes."]}}